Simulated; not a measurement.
{"formula": "Cs2Ag2TiS4", "space_group": "P4_2/mcm", "property": "relaxed structure and ground state", "method": {"name": "revPBE+D3", "program": "dft", "in_general": "The crystal is relaxed with density functional theory in a plane-wave PAW code, using revPBE+D3, with spin. That is revPBE, a GGA functional, with the D3(BJ) correction for dispersion forces. DFT starts from a learned potential's guess (PET-MAD or PET-OMat) where that lies near the starting structure, and from the starting structure too where the guess goes far. A few collinear magnetic orders are tried wherever a moment survives, and the relaxation keeps the starting symmetry unless such an order lowers it. All this is at 0 K, for perfectly ordered crystals, without zero-point energy, spin–orbit coupling or a Hubbard U."}, "values": {"volume_Å3_per_atom": 27.04, "density_g_per_cm3": 4.49, "formation_energy_eV_per_atom": -0.975, "band_gap_eV": 1.56, "least_direct_gap_eV": 1.84, "magnetic_order": "none"}, "structure": {"cell": {"a": 5.97, "c": 13.654}, "sites": [["Cs", "4i", 0.2703, 0.2703, 0], ["Ag", "4e", 0, 0.5, 0.25], ["Ti", "2b", 0, 0, 0.25], ["S", "8o", 0.2168, 0.2168, 0.3518]], "relaxed_in": "revPBE+D3", "starting_structure": "a measured one from the Crystallography Open Database", "before_relaxation": {"space_group": "P4_2/mcm", "cell": {"a": 6.024, "c": 13.566}, "sites": [["Cs", "4i", 0.2714, 0.2714, 0], ["Ag", "4e", 0, 0.5, 0.25], ["Ti", "2b", 0, 0, 0.25], ["S", "8o", 0.2148, 0.2148, 0.3519]]}}, "measured": ["Measured at 153 K: a = 6.024 Å and c = 13.566 Å (Huang and Ibers, Inorganic Chemistry, 2001; COD 4319682). The relaxed volume is 1.1% smaller. In the measured cell, the relaxed fractional coordinates put every atom within 0.02 Å of its measured place."], "notes_on_the_results": {"notes": ["Relaxed Cs₂Ag₂TiS₄: space group P4_2/mcm, 18 atoms in the primitive cell, 27.04 Å³ per atom, 4.49 g/cm³", "Neighbours: Cs has 8 S (4 at 3.56 and 4 at 3.68 Å) [CsS₈ cube]. Ag has 4 S at 2.54 Å and 2 Ti at 2.99 Å [AgS₄ tetrahedron, angles 97 to 119°]. Ti has 4 S at 2.30 Å and 4 Ag at 2.99 Å [TiS₄ tetrahedron]. S has 1 Ti at 2.30 Å, 2 Ag at 2.54 Å and 4 Cs (2 at 3.56 and 2 at 3.68 Å). The shortest Cs–Cs distance is 3.88 Å.", "Formation energy: −0.975 eV per atom, from bcc Cs (space group Im-3m), fcc Ag (space group Fm-3m), ω-Ti (space group P6/mmm; revPBE+D3 puts this form 19 meV per atom lower than hcp Ti) and orthorhombic S₈ (space group Fddd).", "Magnetism: no moments survive from a start with parallel spins.", "Band gap (revPBE+D3): 1.56 eV, indirect, from M to Γ. The least direct gap is 1.84 eV, at M."]}, "run_times": {"this_calculation": ["revPBE+D3 single point, 2 runs (18 atoms): 9 s (18 k-points, spin-polarised) and 11 s (100 k-points) on 4 vCPUs (AMD EPYC).", "revPBE+D3 relaxation (18 atoms, 18 k-points, 6 steps): 10 s on 4 vCPUs (AMD EPYC).", "revPBE+D3 single point with band energies, 2 runs (18 atoms, 18 k-points): 7 s (bands at 11 k-points) and 11 s (bands at 30 k-points) on 4 vCPUs (AMD EPYC).", "s-dftd3, D3 dispersion energies at several volumes (18 atoms): 1 s on 4 vCPUs (AMD EPYC).", "Together these used 3.3 vCPU-minutes."]}}